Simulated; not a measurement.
{"formula": "Cd2P3I", "space_group": "C2/c", "property": "refractive index and optical absorption", "method": {"name": "r²SCAN by independent particles, moved to HSE06's gap, without excitons, local fields, phonons or spin–orbit coupling", "program": "dft", "known_error": "In our tests on 54 crystals with direct gaps over 1.2 eV, it missed the refractive index measured below the gap by 3% on average, while Abbe numbers were about a quarter too high, and absorption near the edge was often only half the measured."}, "notes": ["The onsets share the error of HSE06's gap. In our tests on 150 semiconductors to which it gave 1 to 4 eV, HSE06 missed the measured gap by 0.3 eV on average, and was up to about 1 eV too narrow in ionic ones.", "Coordinates of k are in the reciprocal axes of the conventional cell.", "The remaining notes are on the crystal's structure and ground state.", "A measured crystal that otherwise matches it is reported with a distortion to a lower symmetry, which the calculated one lacks.", "The gap in r²SCAN is typically 20 to 30% too narrow, by our tests."], "structure": {"cell": {"a": 8.319, "b": 9.355, "c": 7.582, "beta": 99.58}, "sites": [["Cd", "8f", 0.2485, 0.1424, 0.2205], ["P", "4e", 0, 0.305, 0.25], ["P", "8f", 0.1106, 0.4545, 0.4612], ["I", "4e", 0, 0.8788, 0.25]], "relaxed_in": "r²SCAN", "starting_structure": "a calculated one from the Materials Project"}, "values": {"refractive_index_at_long_wavelengths": 2.96, "electronic_permittivity": 8.77, "refractive_index_at_589_nm": 3.4, "refractive_index_at_589_nm_by_polarisation": {"along b": 3.36, "at 21° from a": 3.4, "at 31° from c": 3.45}, "birefringence_at_long_wavelengths": 0.047, "birefringence_at_589_nm": 0.092, "abbe_number": null, "onset_of_direct_absorption_at_1_per_μm_eV": 2.35, "onset_above_band_gap_eV": 0.57, "onset_of_direct_absorption_at_10_per_μm_eV": 2.6, "direct_absorption_at_589_nm_per_μm": 0, "efficiency_of_an_ideal_solar_cell_0.5_μm_thick_by_direct_absorption_percent": 11.2}, "ground_state": {"method": "r²SCAN", "program": "dft", "energy_above_hull_meV_per_atom": 4, "magnetic_order": "none"}, "notes_on_the_results": {"notes": ["Every transition is moved up by 0.41 eV, which makes the least direct gap 2.30 eV, as in HSE06. The band gap in HSE06 is 1.79 eV, and without phonons nothing is absorbed between the two.", "The transition across r²SCAN's least direct gap, at a point near k = (0, 0.44, 0), is allowed: its Kane energy 2|p|²/m is 1.02 eV, as a mean over polarisations.", "The polarisations' onsets lie close together: their spread, from where one reaches 1 per μm to where all do, is 0.05 eV.", "Up to 9 eV, the mean ε₂, smoothed, has peaks of 12 at 3.5 eV and 13 at 5.1 eV.", "The mean index rises by 0.5708 from 656 to 486 nm, for an Abbe number of 4.2, which doesn't count, since the crystal absorbs at or near those wavelengths.", "Sunlight (AM1.5G) offers 20.0 mA/cm² above the band gap of 1.79 eV, of which a film 500 nm thick on a mirror, with no reflection at its front, absorbs 8.3 by direct transitions. With only the radiative loss of a perfect absorber with that gap, a film's efficiency would be 11.2%. With so indirect a gap a real film also absorbs with a phonon's help, as silicon does, and could be far more efficient."]}, "run_times": {"this_property": ["HSE06 single point with band energies (12 atoms, 63 k-points, bands at 9 k-points): 46 s on 16 vCPUs (AMD EPYC).", "r²SCAN single point with independent-particle optics, 2 runs (12 atoms, 60 k-points): 16 s (1 k-point for the optics, 22 empty bands) and 9.6 min (54 empty bands) on 4 vCPUs (AMD EPYC).", "Together these used 52 vCPU-minutes."]}}